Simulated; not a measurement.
{"formula": "Hg3SiS2F6", "space_group": "P-3m1", "property": "band gap under pressure", "method": {"name": "r²SCAN+rVV10, from cells of slightly less and more volume with the shape and atoms relaxed, at 0 K", "program": "dft", "known_error": "In our tests of r²SCAN on nine mostly stiff crystals without moments, the gap's dE/d ln V was on average 1.0 eV from the measured one and its dE/dP 7 meV per GPa, though a soft crystal's error per GPa can be many times that."}, "notes": ["Its molecules, chains or layers are only weakly bound to one another, so the modulus, and any slope per GPa, is rough.", "The slopes leave out spin–orbit coupling, which can change them.", "The remaining notes are on the crystal's structure and ground state.", "The gap of a halide in r²SCAN+rVV10 is typically 25 to 35% too narrow, by our tests."], "caution": "Some of these results are doubtful; see the notes after them.", "structure": {"cell": {"a": 7.291, "c": 4.421}, "sites": [["Hg", "3e", 0.5, 0, 0], ["Si", "1b", 0, 0, 0.5], ["S", "2d", "1/3", "2/3", 0.241], ["F", "6i", 0.1104, 0.8896, 0.282]], "relaxed_in": "r²SCAN+rVV10", "starting_structure": "a calculated one from the Materials Project"}, "values": {"gap_slope_with_pressure_meV_per_GPa": 4.8, "gap_slope_with_log_volume_eV": -0.14, "least_direct_gap_slope_with_log_volume_eV": -1.81, "hydrostatic_bulk_modulus_GPa": 30.1}, "ground_state": {"method": "r²SCAN+rVV10", "program": "dft", "energy_above_hull_meV_per_atom": 53, "band_gap_eV": 3.4, "band_gap_with_spin_orbit_eV": 3.38, "magnetic_order": "none"}, "notes_on_the_results": {"notes": ["With 2% less and more volume (steps of 0.02 in ln V), and the shape and atoms relaxed, the pressure changes by +0.65 and −0.56 GPa, which is a bulk modulus of 30.1 GPa. Each 1% of volume changes a by 0.12% and c by 0.75%.", "The r²SCAN+rVV10 gap changes by 0 meV when squeezed and by −5 meV when stretched, so dE/d ln V is −0.14 eV and dE/dP is 4.8 meV per GPa. The two sides differ, so that slope is rough.", "The least direct gap changes by +35 meV when squeezed and by −37 meV when stretched, so its dE/d ln V is −1.81 eV and its dE/dP is 60.2 meV per GPa.", "In this method a strain lowers the structure's energy, so it is mechanically unstable, and these results are for it with its symmetry kept.", "A slope of under 1 eV in the volume is within the method's error, so even its sign is unsure.", "The remaining notes are on the crystal's structure and ground state.", "The crystal lies 53 meV per atom above another structure of this formula, one from Alexandria in space group C2/m."]}, "run_times": {"this_property": ["r²SCAN+rVV10 relaxation in a fixed cell, 7 runs (12 atoms, 243 k-points): from 7 s (2 steps) to 11 s (3 steps) on 16 vCPUs (AMD EPYC), summing to 64 s.", "r²SCAN+rVV10 single point with band energies, 3 runs (12 atoms, bands at 39 k-points): from 16 s (72 k-points) to 19 s (60 k-points) on 4 vCPUs (AMD EPYC), summing to 51 s.", "Together these used 20 vCPU-minutes."]}}